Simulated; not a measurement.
{"formula": "BaGa4O7", "space_group": "Pmn2_1", "property": "point defect", "of": {"defect": "Ba vacancy"}, "method": {"name": "r²SCAN supercell at one k-point, searched from several starting structures in PBEsol, corrected for its size, and set against HSE06's band edges", "program": "VASP 6.6.1, with our DFT code for the band edges and the permittivity, and pydefect 0.10.1 for the correction"}, "notes": ["Charges from +2 to −2 were calculated, in a supercell of 96 atoms whose images lie 10.5 Å apart. There, at one mean-value k-point, away from Γ, VASP relaxed 36 defect structures with PBEsol, and then, with r²SCAN, the best at each charge that the defect held. A relaxation stops, often at its first step in the second functional, once it is predicted to gain under 4 meV more in the first or 8 meV in the second, and that gain is counted. One that runs out of steps may have up to 50 meV left. The size correction (after Kumagai and Oba) uses a static permittivity of 10.8 to 15.2 by axis.", "Only the nearest neighbours are listed, so longer bonds may be left out.", "The remaining notes are on the crystal's structure and ground state.", "The gap in r²SCAN is typically 20 to 30% too narrow, by our tests."], "caution": "Some of these results are doubtful; see the notes after them.", "values": {"stable_charges": null, "transition_levels": null, "formation_energy_with_fermi_level_at_valence_band_top_eV": null, "formation_energy_with_fermi_level_in_mid_gap_eV": null}, "structure": {"cell": {"a": 13.109, "b": 5.237, "c": 4.985}, "sites": [["Ba", "2a", 0, 0.1772, 0], ["Ga", "4b", 0.1172, 0.6782, 0.4955], ["Ga", "4b", 0.249, 0.1871, 0.4841], ["O", "2a", 0, 0.8244, 0.3799], ["O", "4b", 0.1265, 0.7232, 0.8597], ["O", "4b", 0.1282, 0.3399, 0.4109], ["O", "4b", 0.2319, 0.8505, 0.3551]], "relaxed_in": "r²SCAN", "starting_structure": "a calculated one from the Alexandria database"}, "ground_state": {"method": "r²SCAN", "program": "our DFT code", "energy_above_hull_meV_per_atom": 37, "magnetic_order": "none"}, "notes_on_the_results": {"notes": ["The band edges are HSE06's, by our DFT code, 4.6 eV apart. Aligned by the mean electrostatic potential, HSE06's valence-band top lies 0.78 eV below r²SCAN's, and its conduction-band bottom 0.35 eV above r²SCAN's, whose gap is 3.45 eV with the supercell's settings. Unless it is said below, a deep level stays put while those edges move, so its depth changes by that edge's shift.", "The defect's levels aren't settled, since at a charge of +2 a run didn't finish or didn't settle.", "The study goes on without counting those runs of the defect, so none of the numbers below is settled. That leaves no calculated state at a charge of +2, though one there may be stable. It may lie far lower, so any formation energy below may be far too high, and any charge beyond those that were calculated is a guess. As the Fermi level rises through the gap, the defect's charge goes from +1 to −1, then −2. (+1/−1) isn't settled: it comes out 0.30 eV above the valence-band top and 4.28 eV below the conduction-band bottom, but would move towards the trapped hole's level by as much as that one is too deep, divided by its change of charge. The crossing (+1/−2) doesn't depend on that, and lies 0.81 eV above the valence-band top. (−1/−2) lies 1.83 eV above the valence-band top and 2.76 eV below the conduction-band bottom: its hole traps itself on a single O (one with 1 Ba and 2 Ga neighbours). That comes from the closed shell's own orbital, counted from the band edge, which avoids the self-interaction that spreads such a carrier. This level moves with that edge, so HSE06's shift is no part of its depth.", "At a charge of −2, its 5 nearest O (at first 2.65 to 2.98 Å away) move by 0.1 to 0.4 Å outwards. At a charge of +1, with one unpaired electron and 58% of the atoms' spin on one O, one O atom nearby moves 2.5 Å, and then has 2 O at 1.74 Å. At a charge of −1 the defect has the trapped hole. 83% of its orbital is on one O. The O's 2 bonds to Ga, of 1.79 Å, lengthen by 0.10 Å, and its bond to Ba, of 3.33 Å, lengthens by 0.42 Å. The O moves 0.21 Å relative to those neighbours.", "Formation energy, not settled: 3.36 eV with the Fermi level in mid-gap (5.52 eV at the valence-band top and −1.22 eV at the conduction-band bottom), under the conditions of growth that favour the defect most, with a chemical potential, counted from the element at 0 K, of −5.72 eV for Ba, in equilibrium with O₂ gas at 1000 K and 1 bar, solid Ba₂Ga₆O₁₁ from the Materials Project and solid BaGa₁₂O₁₉ from the Materials Project. Under the conditions that favour it least, it costs 2.28 eV more. Where the energy is below zero, the defect would form until it had moved the Fermi level. These energies put the crystal 31 meV per atom above its competing phases of other formulas, so it is taken as level with them, which narrows the chemical potentials' range or fixes them.", "At a charge of −1 the defect can capture an electron from the conduction-band bottom, which frees 2.76 eV. Its luminescence isn't settled, since its levels aren't, so these numbers are only for information. The atoms then move, by 4.8 amu^½ Å in mass-weighted distance, and give 1.12 eV to phonons, so the emission peaks at 1.63 eV. Of that relaxation, 0.34 eV is the correction for the cell's size, mostly for the ions' polarisation beyond it. The motion and its forces are only those within the cell. By the forces that set off that motion, the phonons' mean energy is 56 meV, and so the Huang–Rhys factor is 20. That makes the band 0.59 eV wide at half its height in the cold, and 0.66 eV at 300 K. The two states' parabolas cross 0.59 eV up, which is the classical barrier to capture without light. Any error in HSE06's gap passes into these energies.", "At a charge of +2 at least one starting structure didn't settle, or rearranged the whole cell, and is left out. At a charge of 0 or above, the vacancy's holes can bond the anions around it in many ways. So further starting structures brought those anions together, or moved one towards the empty site. The most promising new structures, if any, were also relaxed in r²SCAN, and count where it finds them clearly lower. A still lower one isn't ruled out.", "The remaining notes are on the crystal's structure and ground state.", "The crystal lies 37 meV per atom above another structure of this formula, one built by analogy with a form of BaFe₄O₇, in space group P6_3/m."], "on_the_method": {"known_error": "This sort of defect wasn't checked systematically, but donors' levels deeper than 0.1 eV were 0.4 eV from measured ones on average, and anion vacancies' 0.6 eV; formation energies were 0.5 eV off for Schottky and Frenkel pairs, nearly all in halides, and a like calculation of neutral oxygen vacancies was 0.8 eV off."}}, "run_times": {"this_property": ["Our DFT code, r²SCAN single point (24 atoms, 32 k-points): 17 s on 4 vCPUs (AMD EPYC).", "Our DFT code, HSE06 single point (24 atoms, 18 k-points): 84 s on 16 vCPUs (AMD EPYC).", "Our DFT code, r²SCAN single point with band energies (24 atoms, 64 k-points, bands at 4 k-points): 24 s on 4 vCPUs (AMD EPYC).", "Our DFT code, r²SCAN DFPT Γ-point phonons, permittivity and Born charges with their ground state (24 atoms, 32 k-points, further k-points of its own for the field's response): 2.0 min on 16 vCPUs (AMD EPYC).", "pydefect, finite-size charge corrections, 42 runs: 2 to 5 s each on 4 vCPUs, summing to 2.0 min.", "Its runs, timed or not, include those on the perfect crystal, and any on an element, but not those behind its hull of competing phases."]}}